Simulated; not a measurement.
{"material": "amorphous Si₄₄B₄₀Al₁₆ oxynitride with 27% N", "family": "silicate glasses and oxynitrides", "design": {"base": "Si", "second": "Al", "second_percent": 16, "third": "B", "third_percent": 40, "fourth": null, "fourth_percent": 0, "nitrogen": 27}, "nominal_atomic_percent": {"Al": 6.36, "B": 15.9, "N": 16.27, "O": 43.98, "Si": 17.49}, "method": "The learned potential PET-MAD-S 1.6 cooled 6 melts of about 100 atoms (starting temperature 3900 to 4400 K) at 110 to 120 K/ps, with its pressure corrected to DFT's, to 45% of their starting temperature, and then to 300 K in a few ps. r²SCAN+rVV10 then relaxed each glass's atoms and volume at 0 K. Springs kept the hot anions from pairing. So fast a quench leaves more disorder than a real glass has, and the composition may really crystallise or unmix. VASP then calculated the cells in r²SCAN+rVV10 at one k-point, without spin. A cell counts as relaxed if no force is over 0.15 eV/Å. A learned potential proposes how the ions follow a strain or a field, and directions in which it slides are pinned. That can leave one cell's modulus a fifth too high. The moduli are Voigt's averages, an upper bound. Neighbours are counted within 1.32 times the cation's usual distance to its three nearest anions, and their means are over the cations. The mean bond length averages each kind of bond's median. The formation energy is from the elements' crystals and molecules, whose runs had their own cutoff and k-meshes, with no correction. The electrons' responses are plain r²SCAN's. The spectrum is of independent electrons on a finer mesh, with the empty bands raised by HSE06's shift. Tauc's line is fitted where α is 30,000 to 200,000 per cm, and no gap is given where it ends well below the cells' lowest transitions. The index is at 633 nm, from ε∞ in a finite field, with that spectrum's dispersion.", "check_against_measurements": {"summary": "Against measurements on dense films and bulk glasses of oxides and oxynitrides, this method's mean error, and its root-mean-square error in a change, were: density 1% low and 5% (45 cases); Young's modulus 18% low and 21% (29 cases); index 1% high and 3% (34 cases); dielectric constant κ 3% low and 37% (76 cases); Tauc gap 13% low and 23% (31 cases, and 1 with no value). Over amorphous materials of all sorts, they were 1% high and 2% for 50 bond lengths, and 1% high and 13% for 53 coordination numbers. No formation energy or thermal conductivity was compared.", "properties": {"density": {"bar": "met", "least_change_taken_as_resolved": "12%"}, "Young's modulus": {"bar": "missed, with an error in a change of 21% (23% among films), against a bar of 11% and 64% for predicting no change", "least_change_taken_as_resolved": "26%"}, "refractive index": {"bar": "missed, with an error in a change of 4.1% among films, against a bar of 3.5% and 19% for predicting no change", "least_change_taken_as_resolved": "7%"}, "dielectric constant κ": {"bar": "missed, with an error in a change of 37% (45% among films), against a bar of 15% and 90% for predicting no change", "least_change_taken_as_resolved": "57%"}, "Tauc gap": {"bar": "missed, with an error in a change of 23%, against a bar of 9% and 39% for predicting no change", "least_change_taken_as_resolved": "26%"}, "mean bond length": {"bar": "missed, with an error in a change of 2.7% among films, against a bar of 2% and 22% for predicting no change", "least_change_taken_as_resolved": "4%"}, "mean coordination number": {"bar": "missed, with an error in a change of 13% (15% among films), against a bar of 10% and 69% for predicting no change", "least_change_taken_as_resolved": "17%"}}}, "caution": "Some of these results are doubtful; see the notes after them.", "density_g_per_cm3": {"mean": 2.349, "standard_error": 0.037, "cells": 6}, "youngs_modulus_gpa": {"mean": 82.615, "standard_error": 5.436, "cells": 6}, "refractive_index": {"mean": 1.635, "standard_error": 0.007, "cells": 4}, "static_dielectric_constant": {"mean": 5.127, "standard_error": 0.115, "cells": 4}, "tauc_gap_ev": {"mean": 5.671, "standard_error": 0.282, "cells": 4}, "mean_coordination": {"mean": 3.582, "standard_error": 0.015, "cells": 6}, "mean_bond_length_angstrom": {"mean": 1.596, "standard_error": 0.003, "cells": 6}, "formation_energy_ev_per_atom": {"mean": -2.261, "standard_error": 0.009, "cells": 6}, "reuss_lower_bound_on_youngs_modulus_gpa": 65.863, "neighbours": {"Al": {"N": {"number": 1.289, "median_distance_angstrom": 1.865}, "O": {"number": 2.789, "median_distance_angstrom": 1.763}}, "B": {"N": {"number": 1.281, "median_distance_angstrom": 1.442}, "O": {"number": 1.646, "median_distance_angstrom": 1.372}}, "N": {"Al": {"number": 0.5, "median_distance_angstrom": 1.865}, "B": {"number": 1.255, "median_distance_angstrom": 1.442}, "Si": {"number": 1.235, "median_distance_angstrom": 1.723}}, "O": {"Al": {"number": 0.402, "median_distance_angstrom": 1.763}, "B": {"number": 0.598, "median_distance_angstrom": 1.372}, "Si": {"number": 1.133, "median_distance_angstrom": 1.624}}, "Si": {"N": {"number": 1.152, "median_distance_angstrom": 1.723}, "O": {"number": 2.848, "median_distance_angstrom": 1.624}}}, "spectrum": {"note": "Near and below the gap it includes the defect states that so fast a quench leaves.", "photon_energy_ev": [4.7, 5.2, 5.7, 6.2, 6.7, 7.2, 7.7, 8.2, 8.7], "epsilon_2": [0.0, 0.009, 0.018, 0.158, 0.294, 0.656, 0.961, 1.176, 1.465]}, "notes_on_the_results": {"known_limit": "Over the 6 cells of amorphous Si₄₄B₄₀Al₁₆ oxynitride with 27% N, 10 of the 96 B atoms have only two neighbours. The learned potential's fast quench often leaves such atoms, so boron's coordination here, and the properties that depend on it, needn't be a real glass's.", "remarks": ["HSE06's highest filled and lowest empty levels at Γ, which may be a defect's, lie 5.24, 4.83, 5.42, 5.18 eV apart in the cells. It puts the six levels on each side of the gap 0.97 eV further apart, on average, than r²SCAN does.", "Tauc's line is fitted to the cells' mean r²SCAN spectrum of independent electrons, raised by that much, where α is 30,000 to 200,000 cm⁻¹. α first reaches 10,000 cm⁻¹ at 6.05 eV and 100,000 cm⁻¹ at 7.05 eV.", "The cells' own indices are 1.650, 1.623, 1.625, 1.641, and those cells' mean density is 2.400 g/cm³."]}, "run_times": ["melt and quench on the learned potential PET-MAD-S 1.6 (with VASP's single points, to correct its pressure), 6 runs (98 to 103 atoms): 3,777 to 5,904 s each on 4 vCPUs (AMD EPYC, Intel Xeon).", "r²SCAN+rVV10 relaxation in VASP, 6 runs (98 to 103 atoms): 262 to 582 s each on 16 vCPUs (AMD EPYC, Intel Xeon).", "r²SCAN response to a field in VASP, 4 runs (98 to 103 atoms): 622 to 1,195 s each on 16 vCPUs (AMD EPYC, Intel Xeon).", "r²SCAN+rVV10 force constants in VASP, 4 runs (98 to 103 atoms): 373 to 607 s each on 16 vCPUs (AMD EPYC, Intel Xeon).", "r²SCAN+rVV10 elastic constants in VASP, 6 runs (98 to 103 atoms): 545 to 752 s each on 16 vCPUs (AMD EPYC, Intel Xeon).", "HSE06 levels in VASP, 4 runs (98 to 103 atoms): 91 to 132 s each on 16 vCPUs (AMD EPYC, Intel Xeon).", "r²SCAN optical spectrum in VASP, 4 runs (98 to 103 atoms): 408 to 535 s each on 16 vCPUs (AMD EPYC).", "r²SCAN response to a field in VASP (again, by damped steps, as the Born charges had missed their sum rule) (103 atoms): 820 s on 16 vCPUs (Intel Xeon)."]}